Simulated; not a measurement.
{"stack_from_the_bottom_up": "Ru(0001) | 4 atomic planes of NiAl(110) | Ru(0001)", "subject": "The electrical resistance and the adhesion of a thin crystalline layer between two conductors, as at the floor of a via in a chip's wiring.", "series": ["Conductors on both sides of 4 atomic planes of NiAl(110) (what changes is the conductor, and with it the match of the lattices)", "Liners between two crystals of Ru(0001) (what changes is the liner, which is one sheet, a film of about 1 nm, or a few such films)"], "method": {"structure": "Plane-wave PAW r²SCAN in our DFT code, at 0 K, with a smooth cutoff centred on 480 eV and no spin–orbit coupling. The slab has 186 atoms and 82 Å², with vacuum beyond it and a dipole correction. Its crystals share one plane lattice, at which each bulk was relaxed along the normal. Each lead's outer planes keep that bulk's spacing, and the upper ones move as one block. The rest was relaxed with 10 k-points in the plane and 0.2 eV of Gaussian smearing, without spin.", "search": "The learned potentials PET-MAD-XS and PET-MAD proposed forms, in 360 relaxations and short anneals. Those varied each crystal's translation and twin, and the number of each lead's atoms at its face (by whole formula units), which come from or go to its bulk. 2 of 2 independent searches ended within 0.01 J/m² of PET-MAD's lowest. r²SCAN relaxed 3 forms, and the lowest that kept both leads' crystals whole is given. The faces, their terminations and orientation, and the repeat were chosen, and not searched. The interfaces were kept sharp, so mixing and reaction weren't tried.", "resistance": "Landauer transmission at zero bias between two semi-infinite perfect crystals, from plane-wave PAW DFT in our DFT code, in r²SCAN, PBEsol and LAK (the meta-GGA of Lebeda, Aschebrock and Kümmel), all on one structure. The junction's potential comes from a slab of 329 atoms, with about 15 Å or more of each crystal, k-points that span 38 Å or more, a Gaussian smearing of 0.1 eV and no search for lower electronic states. Each crystal's potential comes from a bulk run of its own. The plane waves fade out smoothly around 480 eV in r²SCAN, 360 eV in PBEsol and 570 eV in LAK. The conductance per area, G, is averaged over the electrons' energies at 300 K, with the atoms at rest, and is summed over 58 inequivalent k-points in r²SCAN, on a fixed mesh of 14×8. With G₁ and G₂ the perfect crystals' ballistic conductances, the specific resistance is 1/G − (1/G₁ + 1/G₂)/2, a formula that takes the arriving electrons' directions to be randomised. 1 fΩ m² is 10⁻¹⁵ Ω m².", "adhesion": "The work of adhesion parts two materials. A bare lead is left with a perfect, pure face, for which any atoms come from or go to its bulk, and a film stays on its other side. The stack has the same layers from both ends, so only its upper side was parted. Each half keeps the stack's plane lattice, and was shaken and relaxed by r²SCAN, with no search for reconstructions. The energies are single points with 22 k-points and 0.15 eV of smearing, extrapolated to none, each with a search for lower electronic states, which tries other magnetic orders in r²SCAN only. PBEsol and RPBE use r²SCAN's structures, scaled evenly to their own mean volume of the two leads."}, "checks_and_errors": {"resistance": "This method missed its lab check. On sharp joins of 27 pairs of elemental metals, the main method differed from the resistances measured in cold, mostly sputtered multilayers by a factor of 1.8 on average, with 16 too high, and several off by over threefold. A magnet counted by a quarter of the sum of its two spins' resistances. Without the 4 pairs that mix most in those samples the mean factor was 1.6. Where two pairs' measurements differ by over 75%, it ordered them rightly 83% of the time. Through a layer of h-BN it was many orders of magnitude under the one measurement, whose transferred sheet may not have been in clean contact. We found no usable measurement for a conducting liner, a residue or a compound's join. As a second code, SIESTA with TBtrans repeated 88 of our smaller junctions in PBEsol, on the same structures and by the same formula. Of those, 53 had a liner or residue, and 81 were drawn at random. It gave no result on 2 more. It hadn't finished 2 more. Our DFT code's whole resistance differed from SIESTA's by a median 1.9%, and by at most 17%.", "adhesion": "Works of adhesion missed our lab check, on 12 similar pairs, nearly all with Cu. Clean cells at 0 K differed from the measurements, most of which were made hot, by 99% of their size on average (10 too high).", "our_tests_of_these_stacks": "In 12 stacks, longer leads with refined k-points moved the resistance by under 4%, but by 9% through graphene. In eight, denser k-points moved the work by under 1%. Relaxing 4 Å more of each lead moved the work by up to 3%, and the resistance by up to 4% in six joins and by 5, 9 and 21% through three crystalline films. In 11 such stacks drawn at random, a search of twice the effort from another seed found a form over 0.01 J/m² lower once, by 0.08 J/m². The match matters more: Mo(001) | TiN(001) | Mo(001) had about three times the resistance and twice the adhesion with Mo[100] along TiN[110], atom for atom, as with their cube axes aligned, at 8:9 cells.", "limits": "The film has no vacancies or grain boundaries, and its atoms are at rest, so it lacks a real film's own resistivity, and its resistance needn't rise with its thickness. A real liner is often amorphous, off its formula or oxidised. A small repeat has no widely spaced misfit dislocations, and fixes the crystals' orientation and strain."}, "layers_in_r²SCAN": {"lower Ru": {"crystal": "hcp", "surface_cells": 13, "principal_strains_in_the_plane_percent": [0.3, -0.7], "strain_along_the_normal_percent": 0.1}, "NiAl": {"crystal": "CsCl type", "surface_cells": 7, "principal_strains_in_the_plane_percent": [1.5, -0.5], "height_from_its_lowest_atom_to_its_highest_A": 6.17, "mean_and_largest_distance_of_an_atom_from_its_crystal's_site_A": [0.07, 0.12], "least_angle_between_its_closest_rows_and_those_of_the_crystal_below_deg": 0}, "upper Ru": {"crystal": "hcp", "surface_cells": 13, "principal_strains_in_the_plane_percent": [0.3, -0.7], "strain_along_the_normal_percent": 0.1, "least_angle_between_its_closest_rows_and_those_of_the_crystal_below_deg": 0}, "atoms_added_to_the_lower_and_the_upper_lead's_perfect_face": [0, 0]}, "resistance": {"by_method": {"r²SCAN": {"specific_resistance_fOhm_m2": 2.21, "conductance_per_fOhm_m2": 0.3564, "perfect_crystal's_ballistic_conductance_per_fOhm_m2": 1.69, "percent_of_channels_reflected": 78.9, "change_in_the_resistance_on_every_other_k_point_percent": 1.5}, "PBEsol": {"specific_resistance_fOhm_m2": 2.2, "conductance_per_fOhm_m2": 0.3579, "perfect_crystal's_ballistic_conductance_per_fOhm_m2": 1.68, "percent_of_channels_reflected": 78.7, "change_in_the_resistance_on_every_other_k_point_percent": 2.0}, "LAK": {"specific_resistance_fOhm_m2": 2.22, "conductance_per_fOhm_m2": 0.3563, "perfect_crystal's_ballistic_conductance_per_fOhm_m2": 1.69, "percent_of_channels_reflected": 79.0, "change_in_the_resistance_on_every_other_k_point_percent": 1.6}}, "range_across_methods_as_percent_of_their_mean": 0.8, "what_it_adds_to_a_via_of_10_by_10_nm_in_r²SCAN_ohm": 22.1}, "adhesion": {"NiAl | upper Ru": {"work_of_adhesion_J_m2": {"r²SCAN": 4.13, "PBEsol": 4.33, "RPBE": 3.42}, "work_functions_of_the_parted_faces_in_r²SCAN_eV": {"lower half": 4.83, "upper half": 4.97}}}, "with_copper_for_comparison": {"Cu(111) | 4 atomic planes of NiAl(110) | Cu(111)": {"specific_resistance_fOhm_m2": {"r²SCAN": 0.494, "PBEsol": 0.475, "LAK": 0.521}, "work_of_adhesion_J_m2": {"r²SCAN": 2.73, "PBEsol": 2.88, "RPBE": 2.09}}}, "bonds_and_charges_in_r²SCAN": {"lower Ru | NiAl": {"spacing_of_the_two_first_layers_A": 2.19, "their_ranges_of_heights_A": [0.12, 0.14], "pairs_of_the_two_materials": {"Ru-Al": {"shortest_A": 2.53, "within_3.19_A": {"per_nm2": 25.6, "mean_A": 2.7}}, "Ru-Ni": {"shortest_A": 2.56, "within_3.3_A": {"per_nm2": 26.8, "mean_A": 2.76}}}, "atoms_at_the_interface": {"lower Ru": {"Ru": {"atoms": 13, "mean_bader_charge_e": -0.34}}, "NiAl": {"Ni": {"atoms": 7, "mean_bader_charge_e": -1.41}, "Al": {"atoms": 7, "mean_bader_charge_e": 1.95}}}}, "NiAl | upper Ru": {"spacing_of_the_two_first_layers_A": 2.19, "their_ranges_of_heights_A": [0.14, 0.12], "pairs_of_the_two_materials": {"Al-Ru": {"shortest_A": 2.53, "within_3.19_A": {"per_nm2": 25.6, "mean_A": 2.7}}, "Ni-Ru": {"shortest_A": 2.56, "within_3.3_A": {"per_nm2": 26.8, "mean_A": 2.76}}}, "atoms_at_the_interface": {"NiAl": {"Ni": {"atoms": 7, "mean_bader_charge_e": -1.41}, "Al": {"atoms": 7, "mean_bader_charge_e": 1.95}}, "upper Ru": {"Ru": {"atoms": 13, "mean_bader_charge_e": -0.34}}}}, "the leads' deeper relaxed planes": {"lower Ru": {"Ru": {"atoms": 26, "mean_bader_charge_e": 0.01}}, "upper Ru": {"Ru": {"atoms": 26, "mean_bader_charge_e": 0.01}}}, "net_bader_charge_e_per_nm2": {"lower Ru": -5.1, "NiAl": 10.3, "upper Ru": -5.1}}, "structure": {"about": "The relaxed slab. Its first 26 atoms and its next 26 are perfect crystal, which the lower and the upper lead continue.", "cell_A": [[7.1082, 0.0, 0.0], [2.483, 11.5295, 0.0], [0.0, 0.0, 41.0]], "atoms_A": [["Ru", 0.002, 0.0, 8.634], ["Ru", 6.589, 2.661, 8.634], ["Ru", 6.069, 5.321, 8.634], ["Ru", 5.548, 7.982, 8.634], ["Ru", 5.028, 10.643, 8.634], ["Ru", 2.024, 1.774, 8.634], ["Ru", 1.504, 4.435, 8.634], ["Ru", 8.091, 7.095, 8.634], ["Ru", 7.571, 9.756, 8.634], ["Ru", 4.567, 0.887, 8.634], ["Ru", 4.046, 3.548, 8.634], ["Ru", 3.526, 6.208, 8.634], ["Ru", 3.005, 8.869, 8.634], ["Ru", 3.502, 10.347, 6.5], ["Ru", 0.499, 1.478, 6.5], ["Ru", 7.086, 4.139, 6.5], ["Ru", 6.566, 6.799, 6.5], ["Ru", 6.045, 9.46, 6.5], ["Ru", 3.042, 0.591, 6.5], ["Ru", 2.521, 3.252, 6.5], ["Ru", 2.001, 5.912, 6.5], ["Ru", 8.588, 8.573, 6.5], ["Ru", 8.068, 11.234, 6.5], ["Ru", 5.064, 2.365, 6.5], ["Ru", 4.543, 5.026, 6.5], ["Ru", 4.023, 7.686, 6.5], ["Ru", 7.056, 6.929, 31.774], ["Ru", 6.535, 9.589, 31.774], ["Ru", 3.532, 0.72, 31.774], ["Ru", 3.011, 3.381, 31.774], ["Ru", 2.49, 6.042, 31.774], ["Ru", 1.97, 8.702, 31.774], ["Ru", 8.557, 11.363, 31.774], ["Ru", 5.554, 2.494, 31.774], ["Ru", 5.033, 5.155, 31.774], ["Ru", 4.513, 7.815, 31.774], ["Ru", 3.992, 10.476, 31.774], ["Ru", 0.989, 1.607, 31.774], ["Ru", 7.576, 4.268, 31.774], ["Ru", 6.038, 8.111, 33.907], ["Ru", 5.518, 10.772, 33.907], ["Ru", 2.514, 1.903, 33.907], ["Ru", 1.993, 4.564, 33.907], ["Ru", 8.581, 7.224, 33.907], ["Ru", 8.06, 9.885, 33.907], ["Ru", 5.057, 1.016, 33.907], ["Ru", 4.536, 3.677, 33.907], ["Ru", 4.016, 6.337, 33.907], ["Ru", 3.495, 8.998, 33.907], ["Ru", 0.492, 0.129, 33.907], ["Ru", 7.079, 2.79, 33.907], ["Ru", 6.559, 5.451, 33.907], ["Ru", 3.529, 10.329, 14.96], ["Ru", 0.456, 1.491, 15.002], ["Ru", 7.041, 4.115, 15.069], ["Ru", 6.578, 6.81, 15.018], ["Ru", 6.082, 9.509, 14.962], ["Ru", 3.014, 0.557, 14.953], ["Ru", 2.472, 3.241, 15.035], ["Ru", 1.988, 5.932, 15.059], ["Ru", 8.627, 8.572, 14.992], ["Ru", 8.069, 11.272, 14.962], ["Ru", 5.013, 2.314, 15.005], ["Ru", 4.517, 5.022, 15.041], ["Ru", 4.043, 7.737, 15.003], ["Ru", 0.0, -0.008, 12.896], ["Ru", 6.562, 2.661, 12.914], ["Ru", 6.055, 5.323, 12.933], ["Ru", 5.562, 7.968, 12.913], ["Ru", 5.022, 10.628, 12.862], ["Ru", 2.001, 1.779, 12.91], ["Ru", 1.483, 4.431, 12.939], ["Ru", 8.092, 7.089, 12.907], ["Ru", 7.586, 9.74, 12.892], ["Ru", 4.545, 0.879, 12.882], ["Ru", 4.021, 3.556, 12.93], ["Ru", 3.523, 6.197, 12.939], ["Ru", 3.008, 8.858, 12.873], ["Ru", 3.497, 10.344, 10.759], ["Ru", 0.492, 1.481, 10.775], ["Ru", 7.079, 4.138, 10.786], ["Ru", 6.564, 6.794, 10.776], ["Ru", 6.051, 9.452, 10.76], ["Ru", 3.032, 0.594, 10.768], ["Ru", 2.514, 3.257, 10.786], ["Ru", 2.001, 5.904, 10.782], ["Ru", 8.586, 8.565, 10.763], ["Ru", 8.068, 11.232, 10.763], ["Ru", 5.053, 2.368, 10.781], ["Ru", 4.539, 5.027, 10.786], ["Ru", 4.028, 7.675, 10.77], ["Ni", 8.04, 7.401, 17.21], ["Ni", 3.317, 4.225, 17.264], ["Ni", 5.671, 0.951, 17.217], ["Ni", 3.27, 9.065, 17.186], ["Ni", 5.722, 5.792, 17.244], ["Ni", 0.948, 2.608, 17.248], ["Ni", 5.703, 10.781, 17.187], ["Al", 8.078, 4.999, 17.226], ["Al", 3.313, 1.774, 17.155], ["Al", 8.033, 9.917, 17.121], ["Al", 3.331, 6.616, 17.175], ["Al", 5.69, 3.394, 17.204], ["Al", 0.885, 0.091, 17.139], ["Al", 5.656, 8.248, 17.124], ["Ni", 2.156, 5.823, 19.25], ["Ni", 4.498, 2.523, 19.217], ["Ni", 9.261, 10.756, 19.128], ["Ni", 4.499, 7.476, 19.187], ["Ni", 6.884, 4.168, 19.266], ["Ni", 2.1, 0.878, 19.155], ["Ni", 6.853, 9.114, 19.136], ["Al", 2.14, 3.353, 19.245], ["Al", 4.441, 0.058, 19.147], ["Al", 2.12, 8.277, 19.175], ["Al", 4.524, 4.998, 19.248], ["Al", 6.854, 1.708, 19.202], ["Al", 4.505, 9.931, 19.136], ["Al", 6.88, 6.637, 19.224], ["Ni", 3.34, 4.155, 21.279], ["Ni", 5.622, 0.859, 21.189], ["Ni", 3.338, 9.088, 21.158], ["Ni", 5.749, 5.797, 21.271], ["Ni", 0.91, 2.503, 21.252], ["Ni", 5.718, 10.743, 21.141], ["Ni", 8.105, 7.435, 21.222], ["Al", 3.264, 1.674, 21.205], ["Al", 8.079, 9.913, 21.159], ["Al", 3.374, 6.634, 21.233], ["Al", 5.677, 3.323, 21.26], ["Al", 0.87, 0.028, 21.162], ["Al", 5.723, 8.274, 21.184], ["Al", 8.097, 4.98, 21.271], ["Ni", 4.447, 2.431, 23.19], ["Ni", 9.285, 10.687, 23.143], ["Ni", 4.563, 7.511, 23.197], ["Ni", 6.897, 4.13, 23.22], ["Ni", 2.063, 0.774, 23.159], ["Ni", 6.88, 9.121, 23.164], ["Ni", 2.223, 5.846, 23.221], ["Al", 4.429, -0.011, 23.203], ["Al", 2.164, 8.296, 23.233], ["Al", 4.568, 4.995, 23.286], ["Al", 6.806, 1.609, 23.252], ["Al", 4.524, 9.913, 23.181], ["Al", 6.946, 6.664, 23.283], ["Al", 2.125, 3.291, 23.268], ["Ru", 6.027, 8.101, 25.389], ["Ru", 5.564, 10.796, 25.338], ["Ru", 2.558, 1.891, 25.405], ["Ru", 1.968, 4.582, 25.447], ["Ru", 8.562, 7.174, 25.405], ["Ru", 8.088, 9.888, 25.366], ["Ru", 5.108, 1.067, 25.402], ["Ru", 4.536, 3.639, 25.445], ["Ru", 3.977, 6.339, 25.415], ["Ru", 3.508, 8.978, 25.349], ["Ru", 0.542, 0.14, 25.372], ["Ru", 7.108, 2.824, 25.454], ["Ru", 6.523, 5.401, 25.445], ["Ru", 7.043, 6.943, 27.495], ["Ru", 6.549, 9.588, 27.475], ["Ru", 3.559, 0.72, 27.493], ["Ru", 3.014, 3.389, 27.511], ["Ru", 2.488, 6.052, 27.535], ["Ru", 1.973, 8.714, 27.468], ["Ru", 8.584, 11.355, 27.477], ["Ru", 5.576, 2.502, 27.525], ["Ru", 5.019, 5.171, 27.515], ["Ru", 4.512, 7.822, 27.5], ["Ru", 4.013, 10.479, 27.468], ["Ru", 1.013, 1.602, 27.497], ["Ru", 7.582, 4.283, 27.546], ["Ru", 6.04, 8.117, 29.632], ["Ru", 5.525, 10.773, 29.621], ["Ru", 2.521, 1.9, 29.632], ["Ru", 1.999, 4.566, 29.648], ["Ru", 8.576, 7.235, 29.638], ["Ru", 8.065, 9.884, 29.621], ["Ru", 5.068, 1.013, 29.627], ["Ru", 4.536, 3.678, 29.644], ["Ru", 4.018, 6.345, 29.644], ["Ru", 3.495, 9.006, 29.626], ["Ru", 0.499, 0.124, 29.621], ["Ru", 7.089, 2.787, 29.64], ["Ru", 6.553, 5.458, 29.647]]}, "run_times": ["r²SCAN relaxation of a bulk crystal, in our DFT code, 2 runs (2 atoms): 6 to 8 s each on 8 vCPUs (AMD EPYC).", "r²SCAN relaxation of the bulk crystals on their common plane lattice, in our DFT code (2 atoms): 99 s on 16 vCPUs (Intel Xeon 6975P-C).", "search for the stack's forms with the learned potentials PET-MAD-XS and PET-MAD, 2 runs (186 atoms): 628 to 830 s each on 16 vCPUs (AMD EPYC).", "r²SCAN relaxation of the stack, in our DFT code, 3 runs (186 atoms): 730 to 849 s each on 32 vCPUs (AMD EPYC 9755, Intel Xeon).", "r²SCAN single point, in our DFT code, in which at least one calculation stopped for want of memory: 3,002 s on 32 vCPUs (AMD EPYC 9755).", "r²SCAN single point, in our DFT code, 2 runs (121 to 186 atoms): 63 to 118 s each on one H100.", "r²SCAN relaxation of one of the parted halves, in our DFT code (121 atoms): 14 s on one H100.", "PBEsol relaxation of a bulk crystal, in our DFT code (2 atoms): 10 s on 16 vCPUs (AMD EPYC).", "PBEsol single point, in our DFT code (121 atoms): 862 s on 32 vCPUs (Intel Xeon).", "RPBE relaxation of a bulk crystal, in our DFT code (2 atoms): 13 s on 16 vCPUs (AMD EPYC).", "RPBE single point, in our DFT code (121 atoms): 1,532 s on 32 vCPUs (Intel Xeon).", "r²SCAN relaxation of one of the parted halves, in our DFT code (65 atoms): 119 s on 16 vCPUs (AMD EPYC).", "r²SCAN single point, in our DFT code (65 atoms): 3,063 s on 16 vCPUs (Intel Xeon Platinum 8259CL).", "PBEsol single point, in our DFT code (65 atoms): 866 s on 16 vCPUs (Intel Xeon).", "RPBE single point, in our DFT code (65 atoms): 1,264 s on 16 vCPUs (Intel Xeon Platinum 8259CL).", "PBEsol single point, in our DFT code (186 atoms): 57 s on one H100.", "RPBE single point, in our DFT code (186 atoms): 59 s on one H100.", "r²SCAN transmission in our DFT code (329 atoms): 194 s on one H100.", "PBEsol transmission in our DFT code (329 atoms): 153 s on one H100.", "LAK transmission in our DFT code (329 atoms): 244 s on one H100."]}